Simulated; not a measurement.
{"formula": "SiC", "space_group": "P3m1", "property": "phonon spectrum", "method": {"name": "harmonic phonons by finite displacements in r²SCAN", "program": "Our DFT code for the forces and phonopy 4.13 for the interpolation, with our own scripts for the force constants and sums", "known_error": "In our tests of r²SCAN on insulators without moments, the highest optical frequency at Γ, without any longitudinal shift, was typically 1.3% from the measured one (91 crystals) and the entropy at 298 K 1.2% (62), with nine in ten within about 6 and 4%, but one soft polar mode was 30% too low."}, "notes": ["The force constants are from frozen waves at 8 distinct wavevectors, on a superlattice that is at least 10 Å across.", "The LO–TO splitting is from Born charges and ε∞ found by perturbation theory in our DFT code with r²SCAN.", "The optical frequencies at Γ are without the shift of the longitudinal modes.", "The sums over the modes are given whether or not the crystal survives to each temperature, and leave out anharmonicity and thermal expansion.", "An instability between the calculated wavevectors could be missed, as could a weak one to a uniform strain.", "The Debye temperature is that of a Debye spectrum with the same mean frequency, and can lie far from the usual one, which rests on the sound waves.", "The dispersion's lines are in the reciprocal axes of the conventional cell, and run from Γ up to the wave that doubles the primitive cell. A point with * is interpolated, which is least sure for the lowest branches, and can make a real mode imaginary. At ζ = 0 the longitudinal modes have their shift for that direction.", "The remaining notes are on the crystal's structure and ground state.", "The gap in r²SCAN is typically 20 to 30% too narrow, by our tests."], "caution": "The crystal's structure or ground state is in some doubt; see the notes after the results.", "values": {"has_imaginary_modes": false, "highest_frequency_cm-1": 978, "optical_frequencies_at_gamma_cm-1": [94, 94, 94, 94, 171, 171, 175, 175, 175, 175, 227, 227, 231, 231, 261, 261, 261, 261, 272, 272, 335, 338, 471, 476, 574, 575, 615, 769, 769, 771, 771, 772, 772, 776, 776, 782, 782, 788, 788, 788, 790, 790, 797, 797, 797, 797, 800, 800, 845, 866, 867, 904, 909, 940, 945, 964, 965], "highest_longitudinal_frequency_at_gamma_cm-1": 978, "frequencies_at_zone_boundary_cm-1": {"A": [48, 48, 48, 48, 88, 88, 135, 135, 137, 137, 202, 202, 205, 205, 246, 246, 249, 249, 258, 258, 269, 269, 269, 269, 407, 410, 528, 531, 604, 605, 769, 769, 770, 770, 773, 773, 775, 775, 784, 784, 786, 786, 793, 793, 794, 794, 799, 799, 800, 800, 851, 851, 885, 887, 924, 927, 954, 957, 970, 970], "M": [271, 288, 288, 296, 313, 318, 320, 323, 336, 351, 353, 371, 371, 377, 379, 380, 398, 405, 417, 428, 553, 555, 577, 580, 581, 586, 614, 623, 624, 626, 759, 763, 764, 764, 764, 764, 765, 768, 768, 769, 770, 771, 772, 772, 772, 773, 782, 788, 788, 795, 841, 841, 843, 844, 855, 856, 857, 859, 862, 864], "L": [276, 276, 300, 302, 303, 305, 329, 334, 337, 339, 363, 364, 374, 375, 376, 379, 406, 406, 420, 422, 559, 561, 562, 566, 593, 600, 610, 612, 626, 631, 760, 763, 763, 764, 764, 764, 764, 769, 769, 769, 770, 770, 771, 772, 773, 773, 782, 788, 788, 795, 839, 840, 845, 847, 852, 853, 860, 861, 862, 863]}, "dispersion_cm-1": {"(ζ, 0, 0)": {"ζ = 0": [0, 0, 0, 94, 94, 94, 94, 171, 171, 175, 175, 175, 175, 227, 227, 231, 231, 261, 261, 261, 261, 272, 272, 335, 338, 471, 476, 574, 575, 615, 769, 769, 771, 771, 771, 771, 776, 776, 782, 782, 788, 788, 788, 790, 790, 797, 797, 797, 797, 800, 845, 866, 867, 905, 909, 940, 945, 964, 965, 978], "ζ = 1/4*": [209, 217, 230, 232, 237, 238, 276, 280, 292, 299, 312, 316, 337, 338, 346, 354, 365, 366, 390, 392, 418, 420, 436, 440, 444, 486, 489, 531, 533, 554, 767, 768, 770, 770, 772, 773, 774, 775, 776, 779, 779, 782, 783, 784, 786, 787, 791, 791, 792, 796, 859, 866, 866, 887, 890, 914, 916, 933, 933, 939], "ζ = 1/2": [271, 288, 288, 296, 313, 318, 320, 323, 336, 351, 353, 371, 371, 377, 379, 380, 398, 405, 417, 428, 553, 555, 577, 580, 581, 586, 614, 623, 624, 626, 759, 763, 764, 764, 764, 764, 765, 768, 768, 769, 770, 771, 772, 772, 772, 773, 782, 788, 788, 795, 841, 841, 843, 844, 855, 856, 857, 859, 862, 864]}, "(ζ, ζ, 0)": {"ζ = 0": [0, 0, 0, 94, 94, 94, 94, 171, 171, 175, 175, 175, 175, 227, 227, 231, 231, 261, 261, 261, 261, 272, 272, 335, 338, 471, 476, 574, 575, 615, 769, 769, 771, 771, 771, 771, 776, 776, 782, 782, 788, 788, 788, 790, 790, 797, 797, 797, 797, 800, 845, 866, 867, 905, 909, 940, 945, 964, 965, 978], "ζ = 1/3": [325, 339, 346, 352, 358, 360, 370, 370, 381, 397, 442, 443, 448, 453, 460, 464, 469, 473, 477, 477, 512, 528, 536, 545, 547, 547, 548, 558, 565, 574, 742, 743, 743, 745, 754, 755, 756, 757, 760, 760, 765, 767, 768, 769, 769, 771, 808, 813, 814, 819, 846, 846, 847, 847, 861, 861, 862, 862, 865, 865], "ζ = 1/2": [271, 288, 288, 296, 313, 318, 320, 323, 336, 351, 353, 371, 371, 377, 379, 380, 398, 405, 417, 428, 553, 555, 577, 580, 581, 586, 614, 623, 624, 626, 759, 763, 764, 764, 764, 764, 765, 768, 768, 769, 770, 771, 772, 772, 772, 773, 782, 788, 788, 795, 841, 841, 843, 844, 855, 856, 857, 859, 862, 864]}, "(0, 0, ζ)": {"ζ = 0": [0, 0, 0, 94, 94, 94, 94, 171, 171, 175, 175, 175, 175, 227, 227, 231, 231, 261, 261, 261, 261, 272, 272, 335, 338, 471, 476, 574, 575, 615, 769, 769, 771, 771, 771, 771, 776, 776, 782, 782, 788, 788, 790, 790, 797, 797, 797, 797, 800, 800, 845, 866, 866, 904, 909, 940, 945, 964, 965, 972], "ζ = 1/4*": [24, 24, 44, 72, 72, 116, 116, 132, 155, 155, 189, 189, 217, 217, 217, 239, 239, 255, 255, 266, 266, 271, 271, 298, 374, 442, 503, 553, 591, 612, 769, 769, 771, 771, 772, 772, 775, 775, 783, 783, 787, 787, 791, 791, 795, 795, 798, 798, 800, 800, 846, 858, 876, 896, 916, 934, 949, 961, 968, 972], "ζ = 1/2": [48, 48, 48, 48, 88, 88, 135, 135, 137, 137, 202, 202, 205, 205, 246, 246, 249, 249, 258, 258, 269, 269, 269, 269, 407, 410, 528, 531, 604, 605, 769, 769, 770, 770, 773, 773, 775, 775, 784, 784, 786, 786, 793, 793, 794, 794, 799, 799, 800, 800, 851, 851, 885, 887, 924, 927, 954, 957, 970, 970]}}, "density_of_states": {"bin_width_cm-1": 50, "percent_of_modes": [0, 0, 0, 1, 2, 6, 9, 9, 6, 4, 5, 6, 1, 0, 1, 30, 3, 12, 3, 1]}, "mean_frequency_cm-1": 602, "mean_frequency_by_element_cm-1": {"Si": 469, "C": 736}, "debye_temperature_of_the_mean_frequency_K": 1156, "widest_gap_cm-1": 111, "branch_groups": [{"branches": 30, "range_cm-1": [0, 631], "kinetic_energy_percent": {"Si": 84, "C": 16}}, {"branches": 20, "range_cm-1": [742, 819], "kinetic_energy_percent": {"C": 82, "Si": 18}}, {"branches": 10, "range_cm-1": [839, 978], "kinetic_energy_percent": {"C": 87, "Si": 13}}], "zero_point_energy_meV_per_atom": 112.0, "vibrational_free_energy_meV_per_atom": {"50 K": 112, "100 K": 112, "200 K": 110, "298 K": 104, "600 K": 58, "1000 K": -51}, "vibrational_entropy_J_per_K_mol_atoms": {"50 K": 0.1, "100 K": 0.7, "200 K": 3.9, "298 K": 8.1, "600 K": 20.2, "1000 K": 31.6}, "isochoric_heat_capacity_J_per_K_mol_atoms": {"50 K": 0.2, "100 K": 2.1, "200 K": 8.0, "298 K": 13.2, "600 K": 20.7, "1000 K": 23.3}, "isochoric_specific_heat_at_298_K_J_per_g_K": 0.66, "mean_on_site_force_constant_N_per_m": {"Si": 421, "C": 406}, "rms_displacement_along_one_axis_at_298_K_Å": {"Si": 0.049, "C": 0.054}, "rms_displacement_along_one_axis_at_0_K_Å": {"Si": 0.039, "C": 0.047}, "rms_displacement_by_axis_at_298_K_Å": {"Si": {"c": 0.05, "perpendicular to c": 0.049}, "C": {"c": 0.055, "perpendicular to c": 0.054}}}, "measured": ["Measured on SiC (3C, F-43m): Debye temperature 1200 K (300 K).", "Measured on SiC (hexagonal, P63mc): heat capacity 26.7 J/(mol K) (298 K).", "Measured on SiC (α, P63mc): heat capacity 26.8 J/(mol K) (ceramic, sintered, 3.10 g/cm3).", "Measured on SiC (phase not stated): heat capacity 26.8 J/(mol K) (ceramic, 298 K, sintered).", "Measured on SiC (3C (zinc blende), F-43m): highest zone-centre phonon 797.5 cm⁻¹ (292 K, FTIR reflectance).", "Measured on SiC (3-layer polytype, F-43m): highest zone-centre phonon 795 cm⁻¹ (Raman).", "Measured on SiC (phase not stated): standard entropy 16.6 J/(mol K) (298 K).", "Measured on SiC (α hexagonal, P63mc): standard entropy 3.9 cal/(mol K) (298 K).", "Measured on SiC (phase not stated): standard entropy 16.61 J/(mol K) (298.15 K).", "Measured on SiC (cubic, F-43m): zone-centre LO phonon 972.2 cm⁻¹ (298 K, Raman scattering).", "Measured on SiC (β, F-43m): zone-centre LO phonon 120.5 meV, or 971.9 cm⁻¹ (300 K).", "Measured on SiC (3C (zincblende), F-43m): zone-centre LO phonon 974 cm⁻¹ (inelastic X-ray scattering)."], "structure": {"cell": {"a": 3.078, "c": 25.182}, "sites": [["Si", "1a", 0, 0, 0], ["Si", "1a", 0, 0, 0.2001], ["Si", "1a", 0, 0, 0.4001], ["Si", "1a", 0, 0, 0.6002], ["Si", "1b", "1/3", "2/3", 0.1001], ["Si", "1b", "1/3", "2/3", 0.5002], ["Si", "1b", "1/3", "2/3", 0.8001], ["Si", "1c", "2/3", "1/3", 0.3001], ["Si", "1c", "2/3", "1/3", 0.7], ["Si", "1c", "2/3", "1/3", 0.9001], ["C", "1a", 0, 0, 0.075], ["C", "1a", 0, 0, 0.275], ["C", "1a", 0, 0, 0.4751], ["C", "1a", 0, 0, 0.6752], ["C", "1b", "1/3", "2/3", 0.1753], ["C", "1b", "1/3", "2/3", 0.5754], ["C", "1b", "1/3", "2/3", 0.8753], ["C", "1c", "2/3", "1/3", 0.3753], ["C", "1c", "2/3", "1/3", 0.775], ["C", "1c", "2/3", "1/3", 0.9751]], "relaxed_in": "r²SCAN", "starting_structure": "a measured one from the Crystallography Open Database"}, "ground_state": {"method": "r²SCAN", "program": "our DFT code", "energy_above_hull_meV_per_atom": 0, "magnetic_order": "none"}, "notes_on_the_results": {"notes": ["The zone's boundary is listed only where a wave doubles the cell. The softest mode there has 70% of its kinetic energy on Si and 30% on C, and moves the atoms mostly perpendicular to c.", "The remaining notes are on the crystal's structure and ground state.", "Another structure of this formula is level with the crystal within the error of its estimate. The estimate rests on a stored DFT result in VASP's r²SCAN, shifted by a fit to the scale of our DFT code's r²SCAN. Only the shift depends on a structure that a learned potential relaxed."]}, "run_times": {"this_property": ["Our DFT code, r²SCAN single point (20 atoms, 216 k-points): 24 s on 4 vCPUs (AMD EPYC).", "Our DFT code, r²SCAN single point, 232 runs: from 8 s (20 atoms, 216 k-points) to 99 s (120 atoms, 36 k-points) on 16 vCPUs, summing to 2.5 h.", "Our DFT code, r²SCAN DFPT permittivity and Born charges with their ground state (20 atoms, 64 k-points, further k-points of its own for the field's response): 38 s on 16 vCPUs (AMD EPYC).", "phonopy, phonon spectrum and thermal properties from given force constants (20 atoms): 8 s on 4 vCPUs (AMD EPYC).", "phonopy, phonon density of states from given force constants (20 atoms): 4 s on 4 vCPUs (AMD EPYC).", "phonopy, phonon dispersion from given force constants (20 atoms): 2 s on 4 vCPUs (AMD EPYC).", "Together these used 41 vCPU-hours."]}}